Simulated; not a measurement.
{"formula": "C13H9N3O6S2", "space_group": "P-1", "property": "relaxed structure and formation energy", "method": {"name": "r²SCAN+rVV10", "program": "dft", "known_error": "On molecular and organic crystals with hydrogen in our tests, none with a Hubbard U, it put 14 formation energies 0.1 eV per atom below their measured enthalpies, and made volumes 5% too small, on average. Its competing phases and elements may have used any of our builds. Put on one zero, their energies agreed within 0.13 meV per atom in nine of ten, but about one magnetic run in fifty ended in another state."}, "notes": ["The hull is built from a list of measured and predicted phases of these elements, in the same method. Most of those were relaxed by a learned potential and then loosely by DFT, which in a few left the potential's cell as it was.", "The formation energy leaves out zero-point energy, which matters with so much hydrogen.", "The cohesive energy is relative to free atoms, and not to free molecules.", "An organic compound can lie far above the hull and still keep, since its bonds change only over high barriers.", "The groups are judged by their atoms' distances, and leave out bonds to metals.", "A label such as C1 counts that element's sites, in the structure's order.", "The formation energy is relative to graphite, H₂ molecules, O₂ molecules, N₂ molecules and orthorhombic S₈.", "Our list of phases has no other structure of this formula, so none was compared."], "caution": "Some of these results are doubtful; see the notes after them.", "values": {"formation_energy_eV_per_atom": -0.039, "energy_above_hull_meV_per_atom": 529, "cohesive_energy_eV_per_atom": 4.85, "band_gap_eV": 1.63, "gap_is_direct": false, "least_direct_gap_eV": 1.67, "density_g_per_cm3": 1.75, "volume_Å3_per_atom": 10.54, "magnetic_order": "none", "covalent_groups_of_non_metals_per_formula_unit": {"C6H4S2": 1, "C7H5N3O6": 1}, "dimensions_of_bonding": 0, "is_polar": false, "nearest_neighbours_Å": {"C–H": 1.08, "O–N": 1.22, "C–C": 1.37, "C–S": 1.72}, "neighbours": {"C1, C9, C11 and C12": "1 H at 1.08 Å and 2 C at 1.37 to 1.42 Å (C–C–C 111 to 119°)", "C2 and C10": "1 H at 1.08 Å, 1 C at 1.37 Å and 1 S at 1.73 Å (C–C–S 113°)", "C3": "3 H at 1.09 Å and 1 C at 1.49 Å", "C4 and C6": "2 C at 1.40 to 1.42 Å (114° apart) and 1 S at 1.72 Å", "C5": "3 C (1 at 1.40, 1 at 1.41 and 1 at 1.49 Å)", "C7, C8 and C13": "2 C at 1.38 to 1.41 Å and 1 N at 1.46 to 1.47 Å", "H1, H2, H3, H4, H5, H6, H7, H8 and H9": "1 C at 1.08 to 1.09 Å", "O1, O2, O3, O4, O5 and O6": "1 N at 1.22 to 1.23 Å", "N1, N2 and N3": "2 O at 1.22 to 1.23 Å (124 to 125° apart) and 1 C at 1.46 to 1.47 Å", "S1 and S2": "2 C at 1.72 to 1.73 Å (92° apart)"}, "lowest_mixture_of_other_formulas": [{"formula": "NH4HCO3", "space_group": "Pccn", "share_of_atoms": 0.455, "formation_energy_eV_per_atom": -0.965, "structure_is_from": "the Materials Project"}, {"formula": "C", "share_of_atoms": 0.303}, {"formula": "C3H3O3N3", "space_group": "C2/c", "share_of_atoms": 0.182, "formation_energy_eV_per_atom": -0.711, "structure_is_from": "the Materials Project"}, {"formula": "S", "share_of_atoms": 0.061}], "energy_above_that_mixture_meV_per_atom": 529}, "structure": {"cell": {"a": 6.636, "b": 8.847, "c": 12.602, "alpha": 83.09, "beta": 88.13, "gamma": 71.25}, "sites": [["C", "2i", 0.0971, 0.0576, 0.2344], ["C", "2i", 0.0937, 0.0552, 0.3431], ["C", "2i", 0.1221, 0.5352, 0.7571], ["C", "2i", 0.169, 0.8994, 0.2051], ["C", "2i", 0.2232, 0.3596, 0.7505], ["C", "2i", 0.2178, 0.7791, 0.2918], ["C", "2i", 0.27, 0.2419, 0.8398], ["C", "2i", 0.2629, 0.2962, 0.652], ["C", "2i", 0.2927, 0.6208, 0.2627], ["C", "2i", 0.2983, 0.6232, 0.1538], ["C", "2i", 0.329, 0.1341, 0.6403], ["C", "2i", 0.3384, 0.0782, 0.8324], ["C", "2i", 0.3651, 0.0266, 0.7322], ["H", "2i", 0.0159, 0.5543, 0.8253], ["H", "2i", 0.0323, 0.592, 0.6845], ["H", "2i", 0.0528, 0.1657, 0.1788], ["H", "2i", 0.0475, 0.1563, 0.3891], ["H", "2i", 0.2429, 0.5922, 0.7673], ["H", "2i", 0.3404, 0.5115, 0.3177], ["H", "2i", 0.3475, 0.5215, 0.1086], ["H", "2i", 0.3527, 0.0943, 0.5617], ["H", "2i", 0.3714, -0.0072, 0.9035], ["O", "2i", 0.1736, 0.3637, 0.4737], ["O", "2i", 0.2526, 0.1824, 0.0226], ["O", "2i", 0.2446, 0.4232, 0.9618], ["O", "2i", 0.2943, 0.5232, 0.5516], ["O", "2i", 0.4511, 0.7629, 0.8065], ["O", "2i", 0.4609, 0.8118, 0.6339], ["N", "2i", 0.2527, 0.2865, 0.9491], ["N", "2i", 0.2403, 0.4035, 0.5519], ["N", "2i", 0.4315, 0.8545, 0.7236], ["S", "2i", 0.1755, 0.8631, 0.4103], ["S", "2i", 0.2152, 0.8151, 0.0866]], "relaxed_in": "r²SCAN+rVV10", "before_relaxation": {"source": "a measured one from the Crystallography Open Database", "space_group": "P-1", "cell": {"a": 6.81, "b": 9.01, "c": 12.702, "alpha": 82.98, "beta": 88.76, "gamma": 70.12}, "sites": [["C", "2i", 0.1102, 0.0533, 0.2425], ["C", "2i", 0.1113, 0.0414, 0.3516], ["C", "2i", 0.123, 0.5322, 0.7544], ["C", "2i", 0.1784, 0.8952, 0.2109], ["C", "2i", 0.2191, 0.3566, 0.7523], ["C", "2i", 0.2272, 0.7735, 0.2943], ["C", "2i", 0.2617, 0.2427, 0.8429], ["C", "2i", 0.2616, 0.287, 0.6568], ["C", "2i", 0.2984, 0.6145, 0.2632], ["C", "2i", 0.2986, 0.6274, 0.1542], ["C", "2i", 0.3252, 0.1276, 0.6493], ["C", "2i", 0.3264, 0.0818, 0.8404], ["C", "2i", 0.3569, 0.0248, 0.7423], ["H", "2i", 0.0271, 0.5531, 0.8138], ["H", "2i", 0.0457, 0.5813, 0.6877], ["H", "2i", 0.0711, 0.1497, 0.1956], ["H", "2i", 0.0718, 0.1318, 0.3891], ["H", "2i", 0.233, 0.5772, 0.7632], ["H", "2i", 0.3381, 0.518, 0.31], ["H", "2i", 0.3395, 0.5372, 0.1166], ["H", "2i", 0.347, 0.0887, 0.5822], ["H", "2i", 0.3499, 0.0107, 0.9042], ["O", "2i", 0.1725, 0.3512, 0.4784], ["O", "2i", 0.2248, 0.1971, 0.0244], ["O", "2i", 0.2432, 0.4255, 0.9608], ["O", "2i", 0.3026, 0.5037, 0.5519], ["O", "2i", 0.4352, 0.7662, 0.822], ["O", "2i", 0.4591, 0.8055, 0.6509], ["N", "2i", 0.2393, 0.2936, 0.9505], ["N", "2i", 0.2425, 0.3901, 0.5548], ["N", "2i", 0.4226, 0.8535, 0.7382], ["S", "2i", 0.1897, 0.85, 0.4144], ["S", "2i", 0.2193, 0.8188, 0.0908]]}}, "measured": ["Measured at 95 K: a = 6.810 Å, b = 9.010 Å, c = 12.702 Å, α = 82.98°, β = 88.76° and γ = 70.12° (Landenberger and Matzger, Crystal Growth & Design, 2010; COD 4502162). The relaxed volume is 4.4% smaller. In the measured cell, the relaxed fractional coordinates put every atom within 0.27 Å of its measured place."], "notes_on_the_results": {"notes": ["DFT reaches this structure both by itself and after a learned potential has taken the relaxation's first steps. No distortion of lower symmetry was looked for, except any that an order of spins or orbitals brings, so the crystal may be unstable against one.", "The strongest bonds, judged by their lengths, form separate C₇H₅O₆N₃ and C₆H₄S₂ groups, and the shortest contact between those is H–H at 2.21 Å. Between atoms other than H it is O–O at 2.83 Å.", "No moments survive from a start with parallel spins.", "The band gap is indirect, from the zone-boundary point k = (0, 0.5, 0.5) to a point near k = (0.45, 0.55, −0.35). The least direct gap lies at a point near k = (0.37, 0.6, −0.38). Here k is in the reciprocal axes of the conventional cell.", "In our tests on crystals of molecules, so narrow a gap in r²SCAN+rVV10 was typically 25 to 40% narrower than HSE06's, which may itself be too narrow."]}, "run_times": {"relaxation_and_ground_state": ["The learned potential PET-MAD, first guess at the structure, which DFT may not use (66 atoms): 57 s on 4 vCPUs (AMD EPYC).", "r²SCAN+rVV10 single point, 2 runs (66 atoms, 18 k-points, spin-polarised): 18 to 20 s each on 16 vCPUs (AMD EPYC).", "r²SCAN+rVV10 relaxation, 5 runs (66 atoms): from 17 s (18 k-points, 2 steps) to 56 s (18 k-points, 17 steps) on 16 vCPUs (AMD EPYC), summing to 2.7 min.", "r²SCAN+rVV10 single point with band energies, 3 runs (66 atoms, 18 k-points): from 23 s (bands at 60 k-points) to 25 s (bands at 89 k-points) on 16 vCPUs (AMD EPYC), summing to 71 s.", "Together these used 76 vCPU-minutes."]}}